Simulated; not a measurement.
{"formula": "VPd5Zn4", "space_group": "P4/mmm", "property": "relaxed structure and formation energy", "method": {"name": "r²SCAN", "program": "dft", "known_error": "On magnetic metals in our tests, it missed measured formation enthalpies by 0.08 eV per atom and volumes by 2% on average. Its competing phases and elements may have used any of our builds. Put on one zero, their energies agreed within 0.13 meV per atom in nine of ten, but about one magnetic run in fifty ended in another state."}, "notes": ["A learned potential took the relaxation's first steps, and DFT finished it. No distortion of lower symmetry was looked for, except any that an order of spins or orbitals brings, so the crystal may be unstable against one.", "The hull is built from a list of measured and predicted phases of these elements, in the same method. Most of those were relaxed by a learned potential and then loosely by DFT, which in a few left the potential's cell as it was.", "In our tests the cohesive energies of 22 transition metals missed by 0.4 eV per atom on average, and a compound carries its elements' errors in proportion.", "The states at the Fermi level are averaged over about 0.1 eV.", "A label such as Pd1 counts that element's sites, in the structure's order.", "The formation energy is relative to bcc V, fcc Pd (ferromagnetic in r²SCAN, unlike the real metal; the moments lower that metal by about 10 meV per Pd atom) and hcp Zn.", "Our list of phases has no other structure of this formula, so none was compared.", "r²SCAN can give a metal moments that are too large, or that the real one lacks, and can choose the wrong order."], "values": {"formation_energy_eV_per_atom": -0.521, "energy_above_hull_meV_per_atom": 8, "cohesive_energy_eV_per_atom": 3.63, "band_gap_eV": 0.0, "states_at_fermi_level_per_eV_per_atom": 0.31, "unenhanced_sommerfeld_coefficient_mJ_per_K2_per_mol_of_atoms": 0.73, "density_g_per_cm3": 9.97, "volume_Å3_per_atom": 14.07, "magnetic_order": "antiferromagnetic", "kind_of_order_is_decided_in_this_method": true, "net_moment_μB_per_formula_unit": 0.0, "dimensions_of_bonding": 3, "is_polar": false, "nearest_neighbours_Å": {"Pd–Zn": 2.64, "V–Pd": 2.73}, "neighbours": {"V": "8 Pd at 2.73 Å and 4 V at 2.85 Å [cuboctahedron]", "Pd1": "8 Zn at 2.64 Å and 4 Pd at 2.85 Å [cuboctahedron]", "Pd2": "4 Zn at 2.64 Å, 4 V at 2.73 Å and 4 Pd at 2.85 Å [cuboctahedron]", "Pd3": "8 Zn at 2.64 Å and 4 Pd at 2.85 Å [cuboctahedron]", "Zn1": "8 Pd at 2.64 Å and 4 Zn at 2.85 Å [cuboctahedron]", "Zn2": "8 Pd at 2.64 Å and 4 Zn at 2.85 Å [cuboctahedron]"}, "shortest_distances_of_other_pairs_Å": {"V–Zn": 3.55}, "lowest_mixture_of_other_formulas": [{"formula": "PdZn", "space_group": "P4/mmm", "share_of_atoms": 0.8, "formation_energy_eV_per_atom": -0.596, "structure_is_from": "the Materials Project"}, {"formula": "V3Pd2", "space_group": "I4/mmm", "share_of_atoms": 0.125, "formation_energy_eV_per_atom": -0.228, "structure_is_from": "OQMD"}, {"formula": "VPd2", "space_group": "Immm", "share_of_atoms": 0.075, "formation_energy_eV_per_atom": -0.314, "structure_is_from": "the Materials Project"}], "energy_above_that_mixture_meV_per_atom": 8}, "structure": {"cell": {"a": 2.853, "c": 17.281}, "sites": [["V", "1a", 0, 0, 0], ["Pd", "1d", 0.5, 0.5, 0.5], ["Pd", "2h", 0.5, 0.5, 0.1068], ["Pd", "2h", 0.5, 0.5, 0.3033], ["Zn", "2g", 0, 0, 0.2052], ["Zn", "2g", 0, 0, 0.4017]], "relaxed_in": "r²SCAN", "before_relaxation": {"source": "a calculated one from the Alexandria database", "space_group": "P4/mmm", "cell": {"a": 2.856, "c": 17.655}, "sites": [["V", "1a", 0, 0, 0], ["Pd", "1d", 0.5, 0.5, 0.5], ["Pd", "2h", 0.5, 0.5, 0.1024], ["Pd", "2h", 0.5, 0.5, 0.302], ["Zn", "2g", 0, 0, 0.2033], ["Zn", "2g", 0, 0, 0.4009]]}}, "run_times": {"relaxation_and_ground_state": ["The learned potential PET-OMat, first guess at the structure, which DFT may not use (10 atoms): 8 s on 4 vCPUs (Intel Xeon).", "r²SCAN single point, 8 runs: from 13 s (10 atoms, 242 k-points, light settings) to 39 s (10 atoms, 576 k-points, spin-polarised) on 4 vCPUs (AMD EPYC), summing to 3.1 min.", "r²SCAN single point, 10 runs (spin-polarised): from 9 s (20 atoms, 144 k-points, light settings) to 2.4 min (40 atoms, 288 k-points) on 16 vCPUs, summing to 7.6 min.", "r²SCAN relaxation, 3 runs (spin-polarised): from 20 s (10 atoms, 324 k-points, 7 steps) to 1.8 min (40 atoms, 91 k-points, 5 steps) on 16 vCPUs (AMD EPYC), summing to 2.7 min.", "r²SCAN single point with band energies (20 atoms, 576 k-points, bands at 180 k-points, spin-polarised): 94 s on 16 vCPUs (AMD EPYC).", "Together these used 3.4 vCPU-hours."]}}